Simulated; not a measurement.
{"material": "amorphous Ta₂O₅", "defect": "interstitial Al", "method": "These results are calculated by density functional theory, in the hybrid HSE06 unless a key names another functional. The film is modelled by 6 periodic cells, with no surface, which were chosen from 8 for a low energy and a wide gap. First the learned potential PET-MAD-S 1.6 quenched them from the melt at about 70 K/ps, with springs to keep hot anions from pairing. r²SCAN then aged each by keeping whichever of over 100 local disturbances lowered it, and r²SCAN+rVV10 relaxed it to zero stress. Plain r²SCAN then relaxed its atoms once more. Each site is a random hollow of a cell. The film only relaxes about the defect, and isn't melted or annealed with it, so an impurity that was there during growth may be bonded otherwise. The search can move the defect by a bond or more, and to another place at each charge. Our plane-wave PAW DFT code relaxed each charge at fixed volume and spin, first in r²SCAN (500 eV) from distorted starts and from the neighbouring charges' structures, and then in HSE06 (450 eV) from the best of those, at Γ. Spin–orbit coupling and zero-point motion are left out. Charged cells have Kumagai and Oba's correction, and vertical levels that of Gake et al., both in our own code, with the film's dielectric constants from perturbation theory in r²SCAN, at Γ in one to three of its cells.", "known_error": "In our tests, mostly on vacancies, H and main-group guests in oxides and nitrides, a site's thermodynamic level in HSE06 moved by 0.05 eV in VASP at the same structures (root mean square), by 0.2 in a cell four times as large, and by 0.2 with 60% more starts, which moved a mean of six sites by 0.1. Most hardly moved, and a few by 1 eV or more. Those starts moved HSE06's vertical levels by 0.4 eV, and formation energies in both HSE06 and r²SCAN by 0.2, apart from two sites in Si₃N₄. Where we compared them, HSE06's gaps of such cells lay from about 1.5 eV under measured ones (SiO₂ and AlN) to about 1 over (Nb₂O₅), so whether a level near an edge is in a real film's gap isn't settled.", "check_against_measurements": "In HSE06, eleven vertical levels in amorphous oxides were 0.9 eV from measured absorption, photoemission and detrapping energies (root mean square), which misses our bar of 0.6, though an absorption also has the attraction that these leave out. The error in a change was 1.2 eV, against 2.1 for predicting none. HSE06's thermodynamic levels in two silicate glasses failed against redox potentials in melts: under 80% of pairs were in order, and changes were worse than predicting none. A melt compensates each charge and these cells don't, and the errors follow the defect's charge, by about 1 eV for each unit.", "warnings": [], "definitions": "A level is the Fermi level at which two relaxed charges are equal in energy, whatever barrier lies between them. A vertical level keeps the atoms of its first charge, and has no attraction between electron and hole. Each method's edges are its own highest filled and lowest empty levels of the same cell with nothing added. They can be tail states, and they and the film's own traps can lie on the miscoordinated atoms that a fast quench leaves. U is the level at which a charge gains an electron less that at which it loses one. It is given only at sites where every carrier is on or beside the defect, and the spin on the Al changes in both steps with no bond between anions made or broken, so its mean needn't be the difference of the mean levels. A carrier counts as spread if under about half of it lies in a sphere of 15 atoms' volume. So small a cell can't hold a shallow, hydrogen-like state. A state with no unpaired electron is spin-restricted. Each method has its own state of each charge, which is the lowest that it found, except that one with a spread carrier has to be 0.7 eV lower to count, and one with a carrier trapped elsewhere 0.5 eV. Charges that weren't tried can be lower, as the film itself can trap further carriers. A bond is any contact within 0.45 Å of the covalent radii's sum that no third atom bridges at over 80°. Formation energies have the Fermi level at the method's own valence edge, and exchange atoms with fcc Al. They leave out what the glass itself gained, where undoing the defect shows a gain. If the Al held all the change, its formal valence would be the charge. An atom's spin or share is that in its Voronoi cell.", "charges_tried": ["+3", "+2", "+1"], "site": "5 of 6", "place_angstrom": [0.69, 4.25, 9.49], "the_host_cells_atoms_by_number_of_bonds_in_r2scan": {"O": {"2": 46, "3": 28, "4": 1}, "Ta": {"5": 4, "6": 22, "7": 4}}, "structure_before_relaxing_made_from_the_r2scan_host": {"lattice_angstrom": [[11.188, -0.169, 0.145], [-0.169, 11.082, -0.002], [0.145, -0.003, 11.201]], "positions_angstrom": {"O1": [6.1, 0.51, 3.44], "O2": [3.11, 2.19, 7.35], "O3": [4.38, 4.87, 0.02], "O4": [6.13, 5.09, 5.58], "O5": [0.82, 10.47, 2.0], "O6": [4.6, 9.61, 4.82], "O7": [9.09, 10.78, 1.97], "O8": [0.57, 0.98, 8.39], "O9": [0.73, 4.13, 7.54], "O10": [9.71, 7.68, 3.4], "O11": [3.5, 2.63, 1.59], "O12": [9.59, 8.35, 9.29], "O13": [4.01, 9.97, 1.25], "O14": [8.76, 10.92, 9.41], "O15": [4.6, 9.09, 10.07], "O16": [3.33, 5.51, 2.93], "O17": [3.1, 0.1, 9.02], "O18": [5.71, 1.5, 1.23], "O19": [4.59, 2.23, 10.13], "O20": [6.05, 4.83, 8.09], "O21": [6.39, 0.8, 9.21], "O22": [9.71, 0.14, 6.88], "O23": [9.81, 6.3, 5.38], "O24": [10.11, 3.0, 6.06], "O25": [3.86, 6.84, 5.2], "O26": [0.37, 4.98, 4.87], "O27": [10.15, 3.55, 3.37], "O28": [6.95, 10.17, 12.5], "O29": [2.79, 3.98, 9.33], "O30": [-0.03, 6.55, 7.56], "O31": [8.14, 2.35, 8.05], "O32": [9.14, 8.61, 0.85], "O33": [0.93, 9.66, 8.52], "O34": [7.57, 3.11, 5.21], "O35": [7.09, 9.66, 7.77], "O36": [0.01, 6.6, 10.35], "O37": [0.49, 1.55, 3.14], "O38": [0.89, 6.17, 2.88], "O39": [8.79, 1.08, 3.94], "O40": [1.52, 7.44, 5.15], "O41": [5.89, 5.18, 2.36], "O42": [2.36, 9.25, 3.44], "O43": [8.45, 7.59, 7.0], "O44": [1.82, 1.86, 10.88], "O45": [2.09, 7.64, 9.39], "O46": [1.74, 10.23, 5.74], "O47": [2.69, 7.3, 1.06], "O48": [7.92, 6.28, 9.79], "O49": [4.79, 10.83, 7.16], "O50": [7.19, 0.45, 6.14], "O51": [6.9, 3.79, 10.48], "O52": [0.43, 8.21, 1.3], "O53": [1.65, 4.66, 0.56], "O54": [2.71, 4.32, 5.5], "O55": [5.72, 6.98, 11.16], "O56": [10.16, 5.57, 1.59], "O57": [7.99, 1.14, 0.3], "O58": [3.09, 0.8, 3.71], "O59": [7.5, 2.82, 2.52], "O60": [0.53, 1.07, 5.44], "O61": [8.24, 5.35, 3.58], "O62": [7.25, 9.03, 10.39], "O63": [5.06, 3.07, 3.88], "O64": [3.33, 8.65, 7.23], "O65": [7.87, 9.23, 5.02], "O66": [10.68, -0.37, -0.19], "O67": [5.18, 7.85, 2.11], "O68": [5.91, 7.12, 8.54], "O69": [3.61, 5.64, 7.52], "O70": [5.64, 2.48, 7.24], "O71": [10.62, 9.77, 4.23], "O72": [2.04, 9.85, 10.88], "O73": [10.64, 8.9, 6.71], "O74": [8.71, 4.79, 7.34], "O75": [5.92, 7.94, 6.22], "Ta76": [8.67, 10.23, 11.2], "Ta77": [4.54, 1.67, 2.87], "Ta78": [6.48, 2.0, 10.72], "Ta79": [6.83, 4.14, 3.71], "Ta80": [2.9, 3.38, -0.1], "Ta81": [3.0, 8.69, 5.35], "Ta82": [2.57, 3.99, 7.44], "Ta83": [1.21, 0.3, 10.06], "Ta84": [7.77, 7.99, 8.67], "Ta85": [10.18, 5.46, 3.55], "Ta86": [0.65, 6.26, 0.85], "Ta87": [8.11, 0.46, 7.83], "Ta88": [3.06, 9.19, 9.05], "Ta89": [5.53, 8.94, 0.55], "Ta90": [11.35, 10.69, 7.07], "Ta91": [5.21, 6.3, 6.72], "Ta92": [6.24, 5.57, 9.9], "Ta93": [4.51, 6.12, 1.58], "Ta94": [7.18, 3.6, 6.96], "Ta95": [10.26, 9.18, 2.29], "Ta96": [4.57, 1.22, 8.19], "Ta97": [10.3, 2.02, 4.45], "Ta98": [7.61, 0.88, 2.38], "Ta99": [10.47, 4.8, 6.7], "Ta100": [0.14, 7.77, 8.89], "Ta101": [9.44, 8.26, 5.37], "Ta102": [1.36, 0.01, 3.9], "Ta103": [2.2, 5.79, 4.43], "Ta104": [6.16, 9.85, 5.91], "Ta105": [2.3, 9.15, 1.49], "Al106": [0.69, 4.25, 9.49]}}, "gap_in_hse06_ev": 4.89, "gap_in_r2scan_ev": 3.77, "levels": [{"charges": "+3/+2", "above_valence_edge_in_hse06_ev": 4.51, "below_conduction_edge_in_hse06_ev": 0.37, "above_valence_edge_in_r2scan_ev": 3.54, "notes_on_hse06": ["Here a carrier lies mainly on the film's atoms beyond the defect's first neighbours at charge +2, in a trap that the film has anyway or that the defect made."]}, {"charges": "+2/+1", "above_valence_edge_in_hse06_ev": 3.97, "below_conduction_edge_in_hse06_ev": 0.92, "above_valence_edge_in_r2scan_ev": 3.2, "notes_on_hse06": ["Here a carrier lies mainly on the film's atoms beyond the defect's first neighbours at charge +2 and +1, in a trap that the film has anyway or that the defect made."]}, {"charges": "+3/+1", "above_valence_edge_in_hse06_ev": 4.24, "below_conduction_edge_in_hse06_ev": 0.65, "above_valence_edge_in_r2scan_ev": 3.37, "notes_on_hse06": ["Here a carrier lies mainly on the film's atoms beyond the defect's first neighbours at charge +1, in a trap that the film has anyway or that the defect made."]}], "states_in_hse06": [{"charge": "+3", "unpaired_electrons": 0, "lowest_of_the_charges_tried_at_fermi_levels": "below 4.24 eV", "formation_energy_in_r2scan_ev": -10.05, "correction_included_in_hse06_ev": 0.73, "bonds_of_the_added_Al": "O at 1.75, O at 1.82, O at 1.87, O at 1.88, O at 1.89 Å", "other_minima": [{"uncorrected_energy_over_this_in_hse06_ev": 0.51, "unpaired_electrons": 0}], "unpaired_electrons_tried_in_either_method": [0], "starts": {"HSE06": 2, "r²SCAN": 12}, "largest_force_ev_per_angstrom": 0.009, "relaxed_positions_of_atoms_that_moved_over_0.15_angstrom": {"O2": [3.01, 2.23, 7.62], "O3": [4.2, 4.83, 0.23], "O4": [5.73, 5.13, 6.3], "O8": [0.74, 1.01, 8.33], "O9": [0.28, 3.72, 8.11], "O10": [9.55, 7.71, 3.35], "O11": [3.35, 2.37, 1.43], "O15": [4.59, 8.87, 10.07], "O16": [3.3, 5.51, 3.12], "O17": [3.23, -0.02, 9.05], "O20": [5.94, 4.45, 8.62], "O23": [10.0, 6.34, 5.31], "O24": [9.96, 2.88, 6.12], "O26": [0.7, 4.79, 5.44], "O27": [10.16, 3.66, 3.58], "O30": [-0.12, 6.4, 7.72], "O31": [7.95, 2.43, 8.19], "O32": [9.26, 8.62, 0.75], "O34": [7.26, 3.31, 5.29], "O35": [7.21, 9.77, 7.71], "O36": [0.11, 6.66, 10.53], "O38": [0.79, 5.93, 3.09], "O44": [1.75, 1.97, 10.38], "O48": [8.17, 6.32, 9.74], "O49": [4.85, 10.91, 7.02], "O50": [7.25, 0.63, 6.17], "O51": [7.01, 3.85, 10.88], "O52": [0.47, 8.12, 1.51], "O53": [1.54, 4.54, 0.58], "O54": [3.11, 4.48, 5.92], "O55": [5.8, 6.86, 11.27], "O59": [7.59, 2.77, 2.39], "O61": [8.05, 5.36, 3.69], "O63": [5.01, 3.03, 3.69], "O64": [3.54, 8.61, 7.21], "O65": [7.98, 9.35, 4.97], "O68": [6.16, 7.03, 8.54], "O69": [3.82, 5.95, 7.99], "O70": [5.33, 2.64, 7.19], "O75": [6.1, 8.18, 6.24], "Ta77": [4.5, 1.56, 2.77], "Ta79": [6.81, 3.95, 3.55], "Ta81": [3.06, 8.81, 5.26], "Ta82": [3.95, 4.08, 7.51], "Ta83": [1.21, 0.13, 10.06], "Ta84": [7.85, 8.08, 8.58], "Ta85": [9.92, 5.55, 3.53], "Ta86": [0.66, 6.15, 1.04], "Ta91": [5.04, 6.78, 6.81], "Ta92": [6.56, 5.59, 10.05], "Ta93": [4.43, 6.1, 1.73], "Ta94": [7.16, 3.78, 7.1], "Ta99": [10.6, 4.51, 6.97], "Ta103": [2.17, 5.76, 4.66], "Ta104": [6.32, 10.0, 5.75], "Al106": [1.56, 2.66, 8.64]}}, {"charge": "+2", "unpaired_electrons": 1, "carriers": "some trapped elsewhere in the film", "formation_energy_in_r2scan_ev": -6.51, "correction_included_in_hse06_ev": 0.66, "bonds_of_the_added_Al": "O at 1.71, O at 1.71, O at 1.81, O at 1.82 Å", "atoms_with_most_spin": [{"atom": "Ta102", "spin": 0.35, "from_the_added_atom_angstrom": 7.1, "bonds": "O at 1.92, O at 1.96, O at 2.03, O at 2.06, O at 2.13, O at 2.23, O at 2.33 Å"}, {"atom": "Ta90", "spin": 0.28, "from_the_added_atom_angstrom": 5.8, "bonds": "O at 1.91, O at 1.96, O at 2.01, O at 2.02, O at 2.07, O at 2.14 Å"}], "other_minima": [{"uncorrected_energy_over_this_in_hse06_ev": 0.06, "unpaired_electrons": 1}], "unpaired_electrons_tried_in_either_method": [1], "starts": {"HSE06": 3, "r²SCAN": 22}, "largest_force_ev_per_angstrom": 0.038, "relaxed_positions_of_atoms_that_moved_over_0.15_angstrom": {"O2": [3.03, 2.38, 7.67], "O4": [6.21, 4.96, 5.59], "O9": [1.12, 4.69, 7.54], "O12": [9.48, 8.47, 9.4], "O22": [9.87, 0.58, 6.56], "O24": [10.81, 3.01, 6.42], "O27": [10.01, 3.53, 3.75], "O29": [2.66, 4.41, 9.6], "O30": [-0.3, 6.72, 7.77], "O34": [7.89, 3.08, 5.24], "O36": [0.15, 6.72, 10.53], "O37": [0.11, 1.41, 3.78], "O38": [0.92, 6.25, 3.02], "O39": [8.62, 0.95, 3.9], "O40": [1.62, 7.28, 5.36], "O45": [2.09, 7.36, 9.06], "O46": [1.68, 9.99, 5.74], "O53": [1.67, 4.61, 0.78], "O54": [2.61, 3.97, 5.31], "O56": [10.24, 5.43, 1.71], "O60": [1.39, 1.23, 5.87], "O69": [3.72, 5.81, 7.49], "O72": [1.95, 9.68, 10.8], "O73": [10.33, 9.17, 6.72], "O74": [8.83, 4.68, 7.25], "Ta82": [1.69, 3.0, 6.58], "Ta86": [0.76, 6.2, 1.03], "Ta87": [8.27, 0.5, 7.72], "Ta97": [9.85, 2.0, 4.8], "Ta99": [10.55, 5.04, 6.75], "Ta100": [0.0, 7.9, 9.11], "Ta102": [1.3, -0.07, 4.07], "Al106": [2.34, 5.66, 8.49]}}, {"charge": "+1", "unpaired_electrons": 0, "carriers": "some trapped elsewhere in the film", "lowest_of_the_charges_tried_at_fermi_levels": "above 4.24 eV", "formation_energy_in_r2scan_ev": -3.31, "correction_included_in_hse06_ev": 0.45, "bonds_of_the_added_Al": "O at 1.71, O at 1.71, O at 1.81, O at 1.81 Å", "trapped_pairs": [{"what": "a pair of electrons", "mainly_on": [{"atom": "Ta102", "share": 0.28, "from_the_added_atom_angstrom": 7.0, "bonds": "O at 1.93, O at 2.03, O at 2.05, O at 2.15, O at 2.15, O at 2.15, O at 2.38 Å"}, {"atom": "Ta90", "share": 0.26, "from_the_added_atom_angstrom": 5.9, "bonds": "O at 1.91, O at 2.00, O at 2.02, O at 2.06, O at 2.12, O at 2.23 Å"}]}], "other_minima": [{"uncorrected_energy_over_this_in_hse06_ev": 0.21, "unpaired_electrons": 2}], "unpaired_electrons_tried_in_either_method": [0, 2], "starts": {"HSE06": 2, "r²SCAN": 34}, "largest_force_ev_per_angstrom": 0.032, "relaxed_positions_of_atoms_that_moved_over_0.15_angstrom": {"O2": [3.08, 2.4, 7.73], "O8": [0.7, 1.09, 8.3], "O9": [1.09, 4.72, 7.58], "O12": [9.47, 8.49, 9.4], "O14": [8.82, 10.98, 9.29], "O15": [4.54, 8.95, 10.06], "O22": [9.84, 0.63, 6.55], "O24": [10.82, 3.02, 6.43], "O27": [10.0, 3.54, 3.79], "O29": [2.66, 4.41, 9.62], "O30": [-0.31, 6.77, 7.75], "O34": [7.87, 3.08, 5.23], "O36": [0.14, 6.72, 10.52], "O37": [0.13, 1.46, 3.69], "O39": [8.64, 0.96, 3.89], "O40": [1.62, 7.29, 5.34], "O45": [2.08, 7.36, 9.07], "O46": [1.74, 10.0, 5.78], "O49": [4.79, 10.96, 7.06], "O53": [1.67, 4.6, 0.79], "O54": [2.57, 4.0, 5.4], "O56": [10.24, 5.42, 1.71], "O60": [1.51, 1.31, 5.79], "O69": [3.71, 5.81, 7.52], "O71": [10.49, 9.67, 4.22], "O72": [1.94, 9.7, 10.79], "O73": [10.31, 9.19, 6.69], "O74": [8.83, 4.68, 7.27], "Ta82": [1.68, 2.96, 6.66], "Ta86": [0.75, 6.19, 1.03], "Ta87": [8.25, 0.51, 7.71], "Ta90": [11.43, 10.71, 6.93], "Ta97": [9.9, 1.96, 4.8], "Ta99": [10.56, 5.05, 6.76], "Ta100": [0.0, 7.92, 9.1], "Ta102": [1.26, -0.05, 4.13], "Al106": [2.32, 5.67, 8.51]}}]}